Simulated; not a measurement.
{"formula": "LaAuTe2", "space_group": "Pm", "property": "effective masses", "method": {"name": "r²SCAN+rVV10 without spin–orbit coupling or phonons, as the bare bands' conductivity masses, averaged over each edge's carriers at 300 K", "program": "The DFT code and BoltzTraP2 26.3.1", "known_error": "In our tests against HSE06 with spin–orbit coupling, r²SCAN's mean masses were 8% off for the electrons of 12 semiconductors and 13% off for the holes of nine, which were mostly too light."}, "notes": ["A carrier's mass is the harmonic mean over directions.", "The distance to the next band is the least at one k-point, among the states within 0.1 eV of the edge.", "Spin–orbit coupling on its heavy atoms can change the masses markedly.", "Coordinates of k are in the reciprocal axes of the conventional cell.", "The remaining notes are on the crystal's structure and ground state.", "Without spin–orbit coupling, a narrow gap in r²SCAN+rVV10 of a compound of Sb, Te, Hg or Tl can be too wide as well as too narrow."], "caution": "Some of these results are doubtful; see the notes after them.", "structure": {"cell": {"a": 4.2, "b": 4.582, "c": 6.6, "beta": 107.2}, "sites": [["La", "1a", 0, 0, 0], ["Au", "1b", 0.404, 0.5, 0.7695], ["Te", "1a", 0.2533, 0, 0.5608], ["Te", "1b", 0.5957, 0.5, 0.1953]], "relaxed_in": "r²SCAN+rVV10", "starting_structure": "a calculated one from the Alexandria database"}, "values": {"electron_mass_mₑ": 0.48, "electron_masses_by_direction_mₑ": {"along a": 0.33, "along b": 0.33, "normal to the ab plane": 7.8}, "electron_density_of_states_mass_mₑ": 1.1, "effective_density_of_conduction_states_at_300_K_per_cm3": 2.7e+19, "conduction_bottom_at": "Γ", "distance_to_the_next_conduction_band_eV": 1.0, "hole_mass_mₑ": 0.8, "hole_masses_by_direction_mₑ": {"at 6° from the normal to the bc plane": 0.36, "along b": 1.9, "at 6° from c": 2.1}, "hole_density_of_states_mass_mₑ": 1.6, "effective_density_of_valence_states_at_300_K_per_cm3": 5e+19, "valence_top_at": "zone-boundary point k = (0, 0.5, 0.5)", "distance_to_the_next_valence_band_eV": 0.17}, "ground_state": {"method": "r²SCAN+rVV10", "program": "dft", "energy_above_hull_meV_per_atom": 129, "magnetic_order": "none"}, "notes_on_the_results": {"notes": ["With spin–orbit coupling the conduction bottom is at a point near k = (0.48, 0.5, −0.16), so the electrons' masses may differ from these.", "The remaining notes are on the crystal's structure and ground state.", "Another structure of this formula, one from OQMD in space group Pbcm, lies 104 meV per atom below the crystal."]}, "run_times": {"this_property": ["r²SCAN+rVV10 single point with band energies, 2 runs (4 atoms, 200 k-points): 24 s (bands at 126 k-points) and 43 s (bands at 257 k-points) on 4 vCPUs (Intel Xeon).", "r²SCAN+rVV10 single point with band energies, 3 runs (4 atoms, 200 k-points): from 10 s to 21 s (both of those: bands at 320 k-points) on 16 vCPUs (Intel Xeon), summing to 47 s.", "BoltzTraP2, band interpolation and Boltzmann transport (4 atoms, 4 bands, 629 irreducible k-points): 7 s on 4 vCPUs (Intel Xeon).", "Together these used 17 vCPU-minutes."]}}